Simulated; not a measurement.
{"formula": "Na2Co2B12O21", "space_group": "C2/c", "property": "Bader charges", "method": {"name": "r²SCAN+U (U = 2.3 eV on Co), with Bader's analysis of the density", "program": "our DFT code", "known_error": "In our tests on over 100 crystals, our DFT code's and VASP's mean charges of an element differed by 0.01 e in the median, and by about 0.3 e at most, in perchlorates, where our DFT code's match a calculation with all the electrons."}, "notes": ["Sites are numbered by element in the order of the structure's list, and are given only where an element's atoms differ by 0.05 e or more.", "A Bader charge is not an oxidation state: in a salt it's usually smaller, and in an alloy it also counts how the atoms share the space.", "Our own script averages the atoms' charges, and gives any maximum of the density on a bond between two like atoms of a non-metal or metalloid to those atoms.", "The remaining notes are on the crystal's structure and ground state.", "In our tests on oxides, the gap in r²SCAN with a U missed measured ones by 0.5 eV on average, and was about as often too wide as too narrow.", "r²SCAN+U can choose the wrong magnetic order, or give one to a crystal that really has none."], "values": {"mean_charges_e": {"Na": 0.91, "Co": 1.46, "B": 2.43, "O": -1.62}, "charges_of_unlike_sites_e": {"O1": -1.63, "O2": -1.62, "O3": -1.53, "O4": -1.58, "O5": -1.63, "O6": -1.62, "O7": -1.59, "O8": -1.65, "O9": -1.63, "O10": -1.64, "O11": -1.64}, "mean_basin_volumes_Å3": {"Na": 9.2, "Co": 9.5, "B": 1.4, "O": 14.2}}, "structure": {"cell": {"a": 22.721, "b": 4.566, "c": 17.143, "beta": 123.82}, "sites": [["Na", "8f", 0.1409, 0.0479, 0.4914], ["Co", "8f", 0.0478, 0.0061, 0.1054], ["B", "8f", 0.0143, 0.4495, 0.8271], ["B", "8f", 0.0566, 0.4821, 0.9924], ["B", "8f", 0.0883, 0.1449, 0.798], ["B", "8f", 0.1609, 0.4693, 0.1556], ["B", "8f", 0.1652, 0.2498, 0.2941], ["B", "8f", 0.2453, 0.3703, 0.8175], ["O", "4e", 0, 0.3761, 0.25], ["O", "8f", 0.0274, 0.3735, 0.4069], ["O", "8f", 0.0409, 0.2017, 0.9959], ["O", "8f", 0.0492, 0.2349, 0.706], ["O", "8f", 0.0769, 0.2586, 0.8615], ["O", "8f", 0.1038, 0.366, 0.5744], ["O", "8f", 0.1327, 0.2699, 0.1988], ["O", "8f", 0.1436, 0.0535, 0.3336], ["O", "8f", 0.1949, 0.2824, 0.1213], ["O", "8f", 0.208, 0.32, 0.7239], ["O", "8f", 0.2208, 0.43, 0.3549]], "relaxed_in": "r²SCAN+U (U = 2.3 eV on Co)", "starting_structure": "a measured one from the Crystallography Open Database"}, "ground_state": {"method": "r²SCAN+U", "program": "our DFT code", "energy_above_hull_meV_per_atom": 3, "magnetic_order": "antiferromagnetic"}, "notes_on_the_results": {"notes": ["The basins leave out 5% of the cell, where the density is under 0.001 electrons per bohr³."]}, "run_times": {"this_property": ["Our DFT code, r²SCAN+U single point with Bader charges (148 atoms, 30 k-points, spin-polarised): 9.0 min on 32 vCPUs (Intel Xeon)."]}}